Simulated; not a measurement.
{"property": "binding energies and charge levels of a defect pair", "host": "α-quartz SiO₂", "formula": "SiO2", "space_group": "P3_221", "defect": "C on a site of O next to an interstitial K", "symbol": "C_O–K_i", "method": "The defects' values and the gaps are calculated by DFT, and not measured. The main ones are the hybrid HSE06's, with PBE0's and r²SCAN's beside them where those were obtained. The program is the DFT code, a plane-wave PAW code, at 420 eV, with one mean-value k-point in each supercell. In every functional the cell is held at r²SCAN's lattice, and the host's sites and the distances between them are r²SCAN's. At each charge r²SCAN relaxed many starts in the small cell (sites, bonds made or broken, spins and random moves), and the best of those in the main cell. HSE06 then relaxed the best few at the charges that might be stable, with further starts where a carrier might settle on one atom. PBE0, whose gap is wider, relaxed HSE06's lowest states again. Charged cells have Kumagai and Oba's correction (Phys. Rev. B 89, 195205), by our own code, with the static permittivity. Band edges are the perfect crystal's in the same functional, a hybrid's from a coarse mesh plus r²SCAN's change to a fine one, and they aren't shifted to the measured gap. As a check of the size, r²SCAN's lowest structures were relaxed again in the large cell. There is no spin–orbit coupling, dispersion term or vibrational energy. Each run's spin is collinear and fixed. Open shells with no net spin were tried only on dangling bonds in a covalent crystal, or where some moments had turned over by themselves. Holes on separate anions were mostly tried only with parallel spins, so their net spin is undecided.", "known_error": "Against 60 measured levels of pairs, most of them in Si and none a deep one in an oxide, this method's HSE06 missed by 0.09 eV on average and by at most 0.42, so close levels or spins may be in the wrong order, and 14 of the 60 came out metastable or at or beyond a band's edge. Against 18 measured binding energies HSE06 missed by 0.21 eV on average and by at most 0.74, nearly always binding too strongly. Other functionals' values weren't checked against measurements. Levels in wide-gap oxides and nitrides are probably less sure, since they move with the share of exact exchange. The large cell moved about 95% of r²SCAN's levels and bindings by 0.09 eV or less, though it tends to move a layered host's further. Searching 61 defects again, with three times the random moves, found a lower state in HSE06 for 5 of them, by 0.2 to 0.5 eV, and at 7 of 183 stable charges.", "definitions": "The two parts are nearest neighbours of their kinds of site, and an interstitial lies beside its partner or on an atom beside it. A binding energy is the separate parts' energy less the pair's, so it's positive where they attract. At a fixed charge the parts share it in the cheapest way that their counted states allow, which may leave a hole (h⁺) or an electron (e⁻) to the crystal. At a given Fermi level each has its own stable charge, and electrons come and go at that level. A neutral defect is the lowest of its neutral state and its charged ones with their carriers given to the crystal, at the band's edge or self-trapped. Each charge has the lowest sites, shape and spin that were found for it, so a level may join states on unlike sites. Levels are thermodynamic. Stable charges, structures and unlabelled values are HSE06's. A level at or just beyond an edge is of a localised state, and may lie inside the real gap, above all where HSE06's is too narrow. Another functional's values are for the same charges, from its own valence band, and may lie outside its own gap. They're left out where no such state was obtained in it, or its lowest isn't counted. A state isn't counted if a carrier has over 30% of its weight spread on the far half of the atoms, so shallow, hydrogen-like levels are missing, and such a donor or acceptor shows as charged across the gap. Nor is one in which the host breaks down at an extreme charge, by joining its anions with more holes than the parts bring or by further atoms leaving their sites, though most that have a milder charge's shape do count, as do most pairs with v_O at +2. Such states weren't searched in full. A state's energy is its cell's less the perfect cell's, with its electrons exchanged at the valence band's top and no reservoir for its atoms. Its nearest atoms are in Å from its middle. An atom's moment is the spin in its share of the cell, which can be a neighbour's dangling bond's. A small v is a vacancy.", "notes_with_values_in_HSE06_unless_they_name_another_method": ["Some of these results are doubtful; see the notes after them."], "band_gap_eV": {"HSE06": 7.78, "PBE0": 8.55, "r2SCAN": 6.6}, "binding_energies": {"at_fixed_charge": [{"reaction": "C_O(+2) + K_i(+1) → C_O–K_i(+3)", "binding_eV": {"HSE06": -1.11, "PBE0": -1.12, "r2SCAN": -1.09, "r2SCAN_in_the_large_cell": -1.24}}, {"reaction": "C_O(+1) + K_i(+1) → C_O–K_i(+2)", "binding_eV": {"HSE06": 0.2, "PBE0": 0.2, "r2SCAN": 0.25, "r2SCAN_in_the_large_cell": 0.07}}, {"reaction": "C_O(0) + K_i(+1) → C_O–K_i(+1)", "binding_eV": {"HSE06": 0.22, "PBE0": 0.22, "r2SCAN": 0.22, "r2SCAN_in_the_large_cell": 0.27}}, {"reaction": "C_O(-1) + K_i(+1) → C_O–K_i(0)", "binding_eV": {"HSE06": 1.93, "PBE0": 1.92, "r2SCAN": 1.86, "r2SCAN_in_the_large_cell": 2.02}}, {"reaction": "C_O(-2) + K_i(+1) → C_O–K_i(-1)", "binding_eV": {"HSE06": 3.41, "PBE0": 3.41, "r2SCAN": 3.36, "r2SCAN_in_the_large_cell": 3.51}}], "by_fermi_level_in_HSE06": [{"fermi_level": "the valence band's top", "reaction": "C_O(+2) + K_i(+1) → C_O–K_i(+3)", "doubt": "Undecided, since in HSE06 it would move by +0.5 eV with the rearranged states that aren't counted.", "binding_eV": {"HSE06": -1.11}}, {"fermi_level": "mid-gap", "reaction": "C_O(0) + K_i(+1) + e⁻ → C_O–K_i(0)", "binding_eV": {"HSE06": 0.71}}, {"fermi_level": "the conduction band's bottom", "reaction": "C_O(-2) + K_i(-1) → C_O–K_i(-1) + 2 e⁻", "binding_eV": {"HSE06": 1.01}}], "between_neutral_defects_in_HSE06": {"binding_eV": {"HSE06": 4.29}, "with_their_carriers_in_the_crystal": []}}, "stable_charges_in_HSE06": [3, 2, 1, 0, -1], "charge_transition_levels": [{"transition": "(+3/+2)", "above_valence_band_eV": {"HSE06": 0.92, "PBE0": 1.31, "r2SCAN": -0.01, "r2SCAN_in_the_large_cell": 0.02}, "below_conduction_band_in_HSE06_eV": 6.86}, {"transition": "(+2/+1)", "above_valence_band_eV": {"HSE06": 1.67, "PBE0": 2.06, "r2SCAN": 0.69, "r2SCAN_in_the_large_cell": 0.47}, "below_conduction_band_in_HSE06_eV": 6.11}, {"transition": "(+1/0)", "above_valence_band_eV": {"HSE06": 3.4, "PBE0": 3.8, "r2SCAN": 2.6, "r2SCAN_in_the_large_cell": 2.5}, "below_conduction_band_in_HSE06_eV": 4.38}, {"transition": "(0/-1)", "above_valence_band_eV": {"HSE06": 4.19, "PBE0": 4.58, "r2SCAN": 3.39, "r2SCAN_in_the_large_cell": 3.35}, "below_conduction_band_in_HSE06_eV": 3.6}], "parts_alone": {"C_O": {"stable_charges_in_HSE06": [2, 0, -1, -2], "charge_transition_levels": [{"transition": "(+2/0)", "above_valence_band_eV": {"HSE06": 1.96, "PBE0": 2.35, "r2SCAN": 0.99, "r2SCAN_in_the_large_cell": 1.0}, "below_conduction_band_in_HSE06_eV": 5.82}, {"transition": "(0/-1)", "above_valence_band_eV": {"HSE06": 5.11, "PBE0": 5.51, "r2SCAN": 4.23, "r2SCAN_in_the_large_cell": 4.25}, "below_conduction_band_in_HSE06_eV": 2.68}, {"transition": "(-1/-2)", "above_valence_band_eV": {"HSE06": 5.67, "PBE0": 6.07, "r2SCAN": 4.89, "r2SCAN_in_the_large_cell": 4.83}, "below_conduction_band_in_HSE06_eV": 2.11}], "levels_of_metastable_charges_between": [{"transition": "(+2/+1)", "above_valence_band_eV": {"HSE06": 2.23, "PBE0": 2.62, "r2SCAN": 1.33, "r2SCAN_in_the_large_cell": 1.32}, "below_conduction_band_in_HSE06_eV": 5.55}, {"transition": "(+1/0)", "above_valence_band_eV": {"HSE06": 1.69, "PBE0": 2.08, "r2SCAN": 0.66, "r2SCAN_in_the_large_cell": 0.67}, "below_conduction_band_in_HSE06_eV": 6.1}]}, "K_i": {"stable_charges_in_HSE06": [1, -1], "charge_transition_levels": [{"transition": "(+1/-1)", "above_valence_band_eV": {"HSE06": 6.58, "PBE0": 6.98, "r2SCAN": 5.71, "r2SCAN_in_the_large_cell": 5.63}, "below_conduction_band_in_HSE06_eV": 1.2}], "levels_of_metastable_charges_between": [{"transition": "(+1/0)", "above_valence_band_eV": {"HSE06": 7.47, "r2SCAN": 6.52}, "below_conduction_band_in_HSE06_eV": 0.31}, {"transition": "(0/-1)", "above_valence_band_eV": {"HSE06": 5.69, "r2SCAN": 4.91}, "below_conduction_band_in_HSE06_eV": 2.09}]}}, "states": [{"method": "HSE06", "charge": 3, "stable_for_fermi_levels_eV": [0.0, 0.92], "net_spin_μB": 0, "structure": "One C lies between the sites, with 1 O at 1.27 Å, 2 Si at 1.98 to 2.01 Å and 1 K at 2.80 Å. One K lies between the sites, with 5 O at 2.43 to 2.64 Å, 1 C at 2.80 Å and 4 Si at 2.98 to 3.08 Å. A 2-fold site of O is empty, 1.23 Å from the C and 1.59 Å from the K. Those two atoms are 2.80 Å apart. Of the host's other atoms, these have drawn apart: O–Si from 1.61 to 3.06 Å.", "energy_eV": {"HSE06": -1223.277}, "of_which_Kumagai_Oba_correction_eV": 3.413, "nearest_atoms": ["C 1.14 0.66 -0.27", "K -1.23 -0.76 0.20", "O 1.84 1.42 -1.01", "Si 0.29 1.66 1.25", "Si 1.55 -1.22 -0.76", "O 2.48 -0.83 -2.02", "Si 3.84 3.62 -0.29"]}, {"method": "HSE06", "charge": 2, "stable_for_fermi_levels_eV": [0.92, 1.67], "net_spin_μB": 1, "structure": "One K lies between the sites, with 5 O at 2.46 to 2.66 Å, 4 Si at 3.01 to 3.14 Å and 1 C at 3.02 Å. One C lies between the sites, with 1 O at 1.49 Å, 2 Si at 1.93 to 1.94 Å and 1 K at 3.02 Å. A 2-fold site of O is empty, 1.51 Å from the K and 1.51 Å from the C. Those two atoms are 3.02 Å apart. Its largest moments, in μB, are 0.81 on C.", "energy_eV": {"HSE06": -1222.358}, "of_which_Kumagai_Oba_correction_eV": 1.694, "nearest_atoms": ["K -1.23 -0.84 0.20", "C 1.25 0.82 -0.24", "O 2.18 1.69 -1.02", "Si 1.60 -1.00 -0.78", "Si 0.31 1.70 1.21", "O 2.59 -0.67 -2.01", "O 1.51 1.92 2.23", "O 3.91 1.28 -3.09"], "next_state_found": {"method": "HSE06", "higher_by_eV": {"HSE06": 0.3}, "net_spin_μB": 1, "structure": "One C lies between the sites, with 1 O at 1.51 Å, 2 Si at 1.94 to 1.96 Å and 1 K at 2.91 Å. One K lies between the sites, with 6 O at 2.48 to 2.94 Å, 1 C at 2.91 Å and 5 Si at 3.03 to 3.16 Å. A 2-fold site of O is empty, 1.48 Å from the C and 1.47 Å from the K. Those two atoms are 2.91 Å apart. Its largest moments, in μB, are 0.82 on C."}}, {"method": "HSE06", "charge": 1, "stable_for_fermi_levels_eV": [1.67, 3.4], "net_spin_μB": 2, "structure": "One K lies between the sites, with 6 O at 2.43 to 2.85 Å, 1 C at 2.75 Å and 4 Si at 2.94 to 3.09 Å. One C lies on a 2-fold site of O, with 2 Si at 1.82 Å and 1 K at 2.75 Å. Those two atoms are 2.75 Å apart. Its largest moments, in μB, are 1.67 on C.", "energy_eV": {"HSE06": -1220.686}, "of_which_Kumagai_Oba_correction_eV": 0.514, "nearest_atoms": ["K -0.32 0.60 1.19", "C 0.32 -0.60 -1.19", "Si -1.36 -0.77 -1.89", "Si 1.57 -1.27 -0.05", "O 2.00 -0.12 1.03"], "next_state_found": {"method": "HSE06", "higher_by_eV": {"HSE06": 0.06}, "net_spin_μB": 2, "structure": "One C lies 0.80 Å from a 2-fold site of O, with 2 Si at 1.82 Å and 1 K at 2.50 Å. One K lies between the sites, with 5 O at 2.41 to 2.68 Å, 1 C at 2.50 Å and 4 Si at 3.03 to 3.09 Å. Those two atoms are 2.50 Å apart. Its largest moments, in μB, are 1.65 on C."}}, {"method": "HSE06", "charge": 0, "stable_for_fermi_levels_eV": [3.4, 4.19], "net_spin_μB": 1, "structure": "One Si lies between the sites, with 3 O at 1.61 to 1.64 Å and 1 C at 1.84 Å. One O lies between the sites, with 2 Si at 1.60 to 1.87 Å and 1 K at 2.48 Å. One C lies 0.33 Å from a 2-fold site of O, with 3 Si at 1.83 to 1.84 Å. One K lies between the sites, with 8 O at 2.48 to 3.01 Å and 1 Si at 2.98 Å. A 4-fold site of Si is empty, 1.46 Å from the Si, 2.62 Å from the O and 3.29 Å from the C. A 2-fold site of O is empty, 3.07 Å from the Si, 1.47 Å from the O and 4.90 Å from the C. The two empty sites are 1.62 Å apart. Of the host's other atoms, these have drawn together: Si–Si from 3.06 to 2.47 Å. Its largest moments, in μB, are 0.81 on C.", "energy_eV": {"HSE06": -1217.287}, "of_which_Kumagai_Oba_correction_eV": 0, "nearest_atoms": ["Si -0.06 -1.05 -1.18", "O 1.12 0.86 2.07", "C -0.44 -2.37 -2.41", "K -0.88 1.45 0.73", "Si 1.65 2.36 2.01", "O 1.46 -0.54 -1.12", "O -0.48 -1.45 0.32", "O -0.96 0.27 -1.58", "Si 0.10 -4.05 -1.93", "Si -1.51 -1.94 -3.85", "Si 2.50 0.41 3.25", "O 2.79 2.11 3.11"], "next_state_found": {"method": "HSE06", "higher_by_eV": {"HSE06": 0.71}, "net_spin_μB": 1, "structure": "One K lies between the sites, with 7 O at 2.43 to 3.00 Å, 1 C at 2.60 Å and 4 Si at 2.84 to 3.13 Å. One C lies on a 2-fold site of O, with 2 Si at 1.76 Å and 1 K at 2.60 Å. Those two atoms are 2.60 Å apart. Its largest moments, in μB, are 0.78 on C."}}, {"method": "HSE06", "charge": -1, "stable_for_fermi_levels_eV": [4.19, 7.78], "net_spin_μB": 0, "structure": "One Si lies between the sites, with 3 O at 1.64 to 1.67 Å and 1 C at 1.75 Å. One O lies between the sites, with 2 Si at 1.59 to 1.87 Å and 1 K at 2.48 Å. One C lies 0.35 Å from a 2-fold site of O, with 3 Si at 1.75 to 1.76 Å. One K lies between the sites, with 8 O at 2.48 to 3.03 Å and 1 Si at 2.99 Å. A 4-fold site of Si is empty, 1.53 Å from the Si, 2.65 Å from the O and 3.28 Å from the C. A 2-fold site of O is empty, 3.14 Å from the Si, 1.49 Å from the O and 4.88 Å from the C. The two empty sites are 1.62 Å apart. Of the host's other atoms, these have drawn together: Si–Si from 3.06 to 2.47 Å.", "energy_eV": {"HSE06": -1213.101}, "of_which_Kumagai_Oba_correction_eV": 0.132, "nearest_atoms": ["Si -0.07 -1.08 -1.23", "O 1.12 0.88 2.11", "C -0.46 -2.35 -2.38", "K -0.85 1.41 0.69", "O -0.43 -1.36 0.35", "Si 1.65 2.38 2.03", "O 1.45 -0.49 -1.08", "O -0.95 0.29 -1.59", "Si 0.07 -3.96 -1.95", "Si -1.46 -1.94 -3.78", "Si 2.51 0.44 3.27", "O 2.80 2.13 3.12"]}, {"method": "HSE06", "charge": -2, "stable_for_fermi_levels_eV": null, "net_spin_μB": 1, "structure": "One Si lies between the sites, with 3 O at 1.64 to 1.67 Å and 1 C at 1.76 Å. One O lies between the sites, with 2 Si at 1.60 to 1.87 Å and 1 K at 2.57 Å. One C lies 0.37 Å from a 2-fold site of O, with 3 Si at 1.75 to 1.77 Å. One K lies between the sites, with 9 O at 2.57 to 3.26 Å and 2 Si at 2.98 to 3.30 Å. A 4-fold site of Si is empty, 1.51 Å from the Si, 2.66 Å from the O and 3.26 Å from the C. A 2-fold site of O is empty, 3.12 Å from the Si, 1.47 Å from the O and 4.86 Å from the C. The two empty sites are 1.62 Å apart. Of the host's other atoms, these have drawn together: Si–Si from 3.06 to 2.47 Å. Its largest moments, in μB, are 0.55 on Si and 0.14 on O.", "energy_eV": {"HSE06": -1204.345}, "of_which_Kumagai_Oba_correction_eV": 0.811}, {"method": "HSE06", "charge": -3, "stable_for_fermi_levels_eV": null, "net_spin_μB": 0, "structure": "One Si lies between the sites, with 3 O at 1.64 to 1.67 Å and 1 C at 1.76 Å. One O lies between the sites, with 2 Si at 1.60 to 1.86 Å and 1 K at 2.60 Å. One O lies between the sites, with 2 Si at 1.61 to 1.71 Å. One O lies between the sites, with 2 Si at 1.69 to 1.80 Å and 1 K at 3.01 Å. One C lies 0.38 Å from a 2-fold site of O, with 3 Si at 1.76 Å. One K lies between the sites, with 10 O at 2.60 to 3.30 Å and 2 Si at 3.00 to 3.27 Å. A 2-fold site of O is empty, 5.77 Å from the O and 6.55 Å from the O. A 4-fold site of Si is empty, 1.49 Å from the Si, 2.69 Å from the O and 4.78 Å from the O. A 2-fold site of O is empty, 3.11 Å from the Si, 1.52 Å from the O and 3.59 Å from the O. A 2-fold site of O is empty, 5.27 Å from the Si, 1.34 Å from the O and 1.02 Å from the O. Of the host's other atoms, these have drawn together: Si–Si from 3.06 to 2.46 Å and Si–Si from 3.06 to 2.31 Å.", "energy_eV": {"HSE06": -1196.411}, "of_which_Kumagai_Oba_correction_eV": 2.047}], "search": {"charges_tried": [-3, -2, -1, 0, 1, 2, 3, 4, 5], "r2SCAN_relaxations_in_the_small_cell": 640, "r2SCAN_relaxations_in_the_main_cell": 61, "HSE06_relaxations": 22}, "host_crystal": {"lattice": "relaxed in r²SCAN", "primitive_cell_Å": ["4.9208 0.0000 0.0000", "-2.4604 4.2615 0.0000", "0.0000 0.0000 5.4165"], "atoms_Å": ["Si 2.3079 0.0000 3.6110", "Si -1.1539 1.9987 1.8055", "Si 1.3064 2.2628 0.0000", "O -1.0889 3.1153 2.9720", "O 0.3069 1.7608 1.1665", "O 0.7820 3.6469 4.7775", "O 3.2424 0.6146 2.4444", "O 1.3715 1.1462 4.2499", "O 2.7673 2.5007 0.6389"], "static_permittivity_in_r2SCAN_xx_yy_zz": [4.4, 4.4, 4.6], "supercells": {"small": {"atoms": 72, "nearest_image_Å": 10.1}, "main": {"atoms": 144, "nearest_image_Å": 13, "matrix": [[-2, 1, 0], [-2, -3, 0], [2, 1, 2]], "k_point": [0.23, -0.23, -0.25]}, "large": {"atoms": 288, "nearest_image_Å": 16.9}}}, "notes_on_the_results": {"notes_with_values_in_HSE06_unless_they_name_another_method": ["C_O–K_i(+3) moves, in r²SCAN, by +0.30 eV in the large cell, so its energy isn't converged with the size.", "C_O–K_i(+3) has a charge correction of 3.4 eV, so its energy is less sure.", "C_O–K_i(+2) moves, in r²SCAN, by +0.33 eV in the large cell, so its energy isn't converged with the size.", "C_O–K_i(+3) has a state in which atoms of the host have joined or left their sites, which isn't counted, whether the host or a guest holds the further holes. It would lie under the less positive charges for a Fermi level below 0.99 eV. The state that is given lies 0.07 eV above it.", "C_O–K_i(+4) has a state in which atoms of the host have joined or left their sites, which isn't counted, whether the host or a guest holds the further holes. It would lie under the less positive charges for a Fermi level below 1.43 eV.", "C_O–K_i(+5) has a state in which atoms of the host have joined or left their sites, which isn't counted, whether the host or a guest holds the further holes. It would lie under the less positive charges for a Fermi level below 1.30 eV.", "C_O(+3) has a state in which atoms of the host have joined or left their sites, which isn't counted, whether the host or a guest holds the further holes. It would lie under the less positive charges for a Fermi level below 0.35 eV.", "C_O(+4) has a state in which atoms of the host have joined or left their sites, which isn't counted, whether the host or a guest holds the further holes. It would lie under the less positive charges for a Fermi level below 1.23 eV.", "K_i(-1) has more of the host's atoms off their sites than at +1, so its further carriers may be held by the rearranged host as much as by the defect."]}, "run_times": ["search of many r²SCAN relaxations, four at a time, in the small cell, 13 runs (72 to 73 atoms): 923 to 2,007 s each on 16 vCPUs (AMD EPYC).", "r²SCAN relaxation, in the main cell, 62 runs: 29 to 333 s each on 8 vCPUs (AMD EPYC, Intel Xeon).", "HSE06 band edges, in the primitive cell (9 atoms): 14 s on 32 vCPUs (AMD EPYC).", "r²SCAN band edges, in the primitive cell, 2 runs (9 atoms): 5 to 16 s each on 32 vCPUs (AMD EPYC).", "HSE06 relaxation, in the main cell, 23 runs: 5 to 24 s each on one H100.", "r²SCAN relaxation, in the large cell: 27 s on 32 vCPUs (AMD EPYC).", "r²SCAN relaxation, in the large cell, 5 runs: 5 to 8 s each on one H100.", "PBE0 relaxation, in the main cell, 6 runs: 5 to 8 s each on one H100.", "PBE0 band edges, in the primitive cell (9 atoms): 12 s on 32 vCPUs (AMD EPYC)."]}